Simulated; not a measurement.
{"formula": "Ca2CuRuO6", "space_group": "P2_1/c", "property": "refractive index and optical absorption", "method": {"name": "r²SCAN by independent particles, moved to HSE06's gap, without excitons, local fields, phonons or spin–orbit coupling", "program": "dft", "known_error": "We have no test on magnets, and in our tests on 54 other crystals with direct gaps over 1.2 eV, it missed the refractive index measured below the gap by 3% on average."}, "notes": ["The onsets share the error of HSE06's gap. In our tests on 44 magnetic insulators of 3d metals, HSE06 missed the measured gap, mostly an edge of absorption, by 0.7 eV on average, and was usually too wide.", "The remaining notes are on the crystal's structure and ground state.", "r²SCAN binds monovalent Cu in oxides too weakly against divalent Cu and the metal, by about 0.1 eV for each Cu atom in our test against measurement. So it makes Cu₂O unstable against CuO and Cu, though the real one is stable.", "r²SCAN can choose the wrong magnetic order, or give one to a crystal that really has none."], "caution": "Some of these results are doubtful; see the notes after them.", "structure": {"cell": {"a": 5.322, "b": 5.499, "c": 9.24, "beta": 124.95}, "sites": [["Ca", "4e", 0.2343, 0.0587, 0.7486], ["Cu", "2a", 0, 0, 0], ["Ru", "2d", 0.5, 0, 0.5], ["O", "4e", 0.1582, 0.1977, 0.454], ["O", "4e", 0.2573, 0.7086, 0.451], ["O", "4e", 0.3454, 0.026, 0.2532]], "relaxed_in": "r²SCAN", "starting_structure": "a calculated one from the Alexandria database"}, "values": {"refractive_index_at_long_wavelengths": 3.33, "electronic_permittivity": 11.1, "refractive_index_at_589_nm": 2.7, "refractive_index_at_589_nm_by_polarisation": {"along b": 2.53, "at 16° from c": 2.71, "at 19° from a": 2.89}, "birefringence_at_long_wavelengths": 0.169, "birefringence_at_589_nm": 0.364, "abbe_number": null, "onset_of_direct_absorption_at_1_per_μm_eV": 1.34, "onset_above_band_gap_eV": 0.35, "onset_of_direct_absorption_at_10_per_μm_eV": 1.5, "direct_absorption_at_589_nm_per_μm": 44, "efficiency_of_an_ideal_solar_cell_0.5_μm_thick_by_direct_absorption_percent": 22.4}, "ground_state": {"method": "r²SCAN", "program": "dft", "energy_above_hull_meV_per_atom": 31, "magnetic_order": "ferrimagnetic"}, "notes_on_the_results": {"notes": ["Every transition is moved up by 0.92 eV, which makes the least direct gap 1.29 eV, as in HSE06. The band gap in HSE06 is 1.00 eV, and without phonons nothing is absorbed between the two.", "The transition across r²SCAN's least direct gap, at Γ, is forbidden or nearly so: its Kane energy 2|p|²/m is under 0.01 eV. No transition at that point up to 3.0 eV higher has a mean Kane energy of 1 eV.", "The polarisations' onsets lie close together: their spread, from where one reaches 1 per μm to where all do, is 0.07 eV.", "Up to 8 eV, the mean ε₂, smoothed, has peaks of 18 at 1.7 eV, 9.5 at 2.9 eV and 4.9 at 5.9 eV.", "Light of 589 nm lies above the direct gap, so the index there is the real part of a complex one, which we haven't tested and which can change fast with the wavelength. The mean index doesn't rise from 656 nm to 486, where it is 3.35 and 2.80, so it has no Abbe number.", "Sunlight (AM1.5G) offers 48.4 mA/cm² above the band gap of 1.00 eV, of which a film 500 nm thick on a mirror, with no reflection at its front, absorbs 34.7 by direct transitions. With only the radiative loss of a perfect absorber with that gap, a film's efficiency would be 22.4%. That is as uncertain as the absorption near the edge.", "The shift exceeds the gap that it corrects, so the strength of the absorption near the edge is uncertain. Where that absorption is strong, the index is uncertain too, even at long wavelengths. In a magnet one shift for all transitions is crude, and those within an ion's own shell, which colour many such crystals, are missing.", "HSE06 can hold up moments and open a false gap in a compound of a 4d or 5d metal that is really a metal, as many ruthenates and molybdates are.", "The remaining notes are on the crystal's structure and ground state.", "Without a U, the gap in r²SCAN of a compound with moments on an open d shell can be several times too narrow.", "The ground state leaves out spin–orbit coupling, which is strong on Ru, and can change or remove the moments, and with them the order and any gap."]}, "run_times": {"this_property": ["HSE06 single point with band energies (20 atoms, 36 k-points, bands at 8 k-points, spin-polarised): 72 s on 16 vCPUs (AMD EPYC).", "PBEsol+U single point, 6 runs (20 atoms, 12 k-points, spin-polarised): 10 to 14 s each on 4 vCPUs (AMD EPYC), summing to 71 s.", "PBEsol+U search for the lowest filling of the orbitals (20 atoms, 12 k-points, spin-polarised, light settings): 11 s on 4 vCPUs (AMD EPYC).", "HSE06 single point with band energies (20 atoms, 36 k-points, bands at 8 k-points, spin-polarised): 6.8 min on 16 vCPUs (AMD EPYC).", "r²SCAN single point with independent-particle optics, 2 runs (20 atoms, 200 k-points, spin-polarised): 94 s (1 k-point for the optics, 53 empty bands) and 16 min (82 empty bands) on 16 vCPUs (AMD EPYC).", "Together these used 7.0 vCPU-hours."]}}